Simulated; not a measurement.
{"formula": "YAg2Ga2", "space_group": "P4/nmm", "property": "plasma frequency and Fermi velocity", "method": {"name": "r²SCAN", "program": "The DFT code and BoltzTraP2 26.3.1", "known_error": "In our tests on 28 metals, its plasma frequencies missed the measured ones by 13% in the median and were mostly too high, most of all in the magnets Fe and FeSn, at 1.7 and 2.6 times the measured."}, "notes": ["BoltzTraP2 interpolated the bands from 654 irreducible k-points. The sums over the Fermi surface are at 300 K, without spin–orbit coupling. The plasma frequency is Drude's, unscreened. All electrons are taken to have one mean free path λ, which isn't calculated. Correlations that make electrons heavier are left out."], "values": {"plasma_frequency_eV": 5.55, "rms_fermi_velocity_1e5_m_per_s": 7.13, "resistivity_times_mean_free_path_1e-16_ohm_m2": 12.0, "lowest_plasma_frequency_eV": 4.92, "highest_plasma_frequency_eV": 5.83, "resistivity_times_mean_free_path_along_best_axis_1e-16_ohm_m2": 10.6, "resistivity_times_mean_free_path_along_worst_axis_1e-16_ohm_m2": 16.2}, "structure": {"origin_choice": 2, "cell": {"a": 4.197, "c": 11.164}, "sites": [["Y", "2c", 0.25, 0.25, 0.2492], ["Ag", "2a", 0.75, 0.25, 0], ["Ag", "2c", 0.25, 0.25, 0.6383], ["Ga", "2b", 0.75, 0.25, 0.5], ["Ga", "2c", 0.25, 0.25, 0.8607]], "relaxed_in": "r²SCAN", "starting_structure": "a calculated one from the Open Quantum Materials Database"}, "ground_state": {"method": "r²SCAN", "program": "dft", "energy_above_hull_meV_per_atom": 115, "magnetic_order": "none"}, "notes_on_the_results": {"notes": ["The plasma frequency is 5.83 eV in the ab plane and 4.92 along c, with a root mean square of 5.55. On their own k-mesh, these sums have 0.46 states per eV and atom at the Fermi level.", "The resistivity times λ is 10.6 × 10⁻¹⁶ Ω m² in the ab plane and 16.2 along c, with a harmonic mean of 12.0."]}, "run_times": {"this_property": ["r²SCAN single point with band energies (10 atoms, 256 k-points, bands at 50 k-points): 22 s on 4 vCPUs (Intel Xeon).", "r²SCAN single point with band energies, 6 runs (10 atoms, 256 k-points): from 9 s (bands at 105 k-points) to 41 s (bands at 320 k-points) on 16 vCPUs, summing to 2.3 min.", "BoltzTraP2, band interpolation and Boltzmann transport, 4 runs (10 atoms, 7 bands): from 5 s (50 irreducible k-points) to 12 s (270 irreducible k-points) on 4 vCPUs (AMD EPYC), summing to 34 s.", "Together these used 40 vCPU-minutes."]}}